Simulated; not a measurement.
{"formula": "CuAl", "space_group": "P4/nmm", "property": "orbital make-up of the electronic states", "method": {"name": "r²SCAN, with Löwdin's projections of the states", "program": "our DFT code", "known_error": "In our tests on 61 crystals, our DFT code and VASP agreed within 0.05 eV on a centre and 1 point on a share nine times in ten, but another choice of orbitals often changes a share by 10 to 60% of itself, and typically moves a centre by 0.1 eV, or by 0.3 for an early metal's d and 0.7 for a metal's p."}, "notes": ["Our DFT code projects the states on free atoms' orbitals, made orthogonal by Löwdin's method, and our own script averages over energy, so counts and shares are approximate.", "A shell's centre is the mean energy of the middle 80% of its filled states, over all its element's atoms, and its marks are the means around their 10% and 90% points. Its count includes its share of the bonds, so a formally empty shell has one too.", "Energies are from the Fermi level, and states are counted down to −12 eV, or −17 for Al 3p. A shell may have gaps between its marks, so its centre is a mean and needn't be a level. Weight in a distant band can pull a mark far out, and the centre too.", "Densities of states are of both spins, and are converged to about 5%, except beside narrow peaks and in dips. Those at the Fermi level are averaged over about 0.1 eV, so beside a steep edge they take in its tail.", "The rest of the states lies in shells that aren't named, such as most elements' outer s, or in no orbital, as between the atoms. Most metals' empty p shells aren't projected on, so their neighbours' counts and shares take in part of that weight."], "caution": "The crystal's structure or ground state is in some doubt; see the notes after the results.", "values": {"filled_shells": {"Cu 3d": {"electrons_per_atom": 9.7, "centre_eV": -4.23, "lower_mark_eV": -5.4, "upper_mark_eV": -3.2}, "Al 3p": {"electrons_per_atom": 2.5, "centre_eV": -4.73, "lower_mark_eV": -9.0, "upper_mark_eV": -1.2}}, "states_at_the_fermi_level_per_eV_per_atom": 0.22, "mean_states_per_eV_per_atom_in_ranges_from_the_fermi_level": {"−1.5 to 0 eV": 0.2, "−0.3 to 0 eV": 0.2, "0 to 0.3 eV": 0.25, "0 to 1.5 eV": 0.32}, "shares_at_the_fermi_level_percent": {"Al 3p": 44, "Cu 3d": 17, "the rest": 39}, "states_at_the_fermi_level_per_eV_per_atom_of_its_element": {"Cu 3d": 0.074, "Al 3p": 0.2}}, "structure": {"origin_choice": 2, "cell": {"a": 3.185, "c": 5.229}, "sites": [["Cu", "2c", 0.25, 0.25, 0.1314], ["Al", "2c", 0.25, 0.25, 0.6472]], "relaxed_in": "r²SCAN", "starting_structure": "a calculated one from the Alexandria database"}, "ground_state": {"method": "r²SCAN", "program": "our DFT code", "energy_above_hull_meV_per_atom": 93, "magnetic_order": "none"}, "notes_on_the_results": {"notes": ["Within 1.5 eV of the Fermi level the density of states, per eV and atom and averaged over about 0.1 eV, is highest (0.40) at +1.45 eV. Within 1.5 eV of the Fermi level it is lowest (0.15) at −0.65 eV.", "The remaining notes are on the crystal's structure and ground state.", "The crystal lies 93 meV per atom above another structure of this formula, a measured one (COD 9017528) in space group C2/m."]}, "run_times": {"this_property": ["Our DFT code, r²SCAN single point with density of states (4 atoms, 847 k-points, 5,733-point k-mesh for the density of states): 12 s on 4 vCPUs (AMD EPYC)."]}}